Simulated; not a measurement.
{"formula": "LiAlSiO4", "space_group": "R3", "property": "band gap under pressure", "method": {"name": "r²SCAN, from cells of slightly less and more volume with the shape and atoms relaxed, at 0 K", "program": "dft", "known_error": "In our tests of r²SCAN on nine mostly stiff crystals without moments, the gap's dE/d ln V was on average 1.0 eV from the measured one and its dE/dP 7 meV per GPa, though a soft crystal's error per GPa can be many times that."}, "notes": ["The remaining notes are on the crystal's structure and ground state.", "The gap in r²SCAN is typically 20 to 30% too narrow, by our tests."], "structure": {"cell": {"a": 13.473, "c": 8.986}, "sites": [["Li", "9b", 0.0168, 0.2061, 0], ["Li", "9b", 0.1438, 0.6869, 0.164], ["Al", "9b", 0.0177, 0.2147, 0.3317], ["Al", "9b", 0.1362, 0.6783, 0.4983], ["Si", "9b", 0.0111, 0.2091, 0.6662], ["Si", "9b", 0.1365, 0.6829, 0.8327], ["O", "9b", 0.0107, 0.3417, 0.3321], ["O", "9b", 0.0116, 0.6745, 0.8329], ["O", "9b", 0.0673, 0.2009, 0.5085], ["O", "9b", 0.0865, 0.2098, 0.807], ["O", "9b", 0.1036, 0.216, 0.1848], ["O", "9b", 0.1996, 0.7335, 0.6727], ["O", "9b", 0.2138, 0.7623, 0.9708], ["O", "9b", 0.2156, 0.1173, 0.683]], "relaxed_in": "r²SCAN", "starting_structure": "a measured one from the Crystallography Open Database"}, "values": {"gap_slope_with_pressure_meV_per_GPa": 37.8, "gap_slope_with_log_volume_eV": -3.73, "least_direct_gap_slope_with_log_volume_eV": -3.91, "hydrostatic_bulk_modulus_GPa": 98.8}, "ground_state": {"method": "r²SCAN", "program": "dft", "energy_above_hull_meV_per_atom": 0, "band_gap_eV": 5.88, "magnetic_order": "none"}, "notes_on_the_results": {"notes": ["With 2% less and more volume (steps of 0.02 in ln V), and the shape and atoms relaxed, the pressure changes by +2.08 and −1.87 GPa, which is a bulk modulus of 98.8 GPa. Each 1% of volume changes a by 0.35% and c by 0.30%.", "The r²SCAN gap changes by +74 meV when squeezed and by −75 meV when stretched, so dE/d ln V is −3.73 eV and dE/dP is 37.8 meV per GPa.", "The least direct gap changes by +76 meV when squeezed and by −80 meV when stretched, so its dE/d ln V is −3.91 eV and its dE/dP is 39.6 meV per GPa."]}, "run_times": {"this_property": ["r²SCAN relaxation in a fixed cell, 5 runs (42 atoms, 5×5×5 k-mesh): from 30 s (2 steps) to 49 s (5 steps) on 16 vCPUs (AMD EPYC), summing to 3.3 min.", "r²SCAN single point with band energies, 3 runs (42 atoms, 3×3×3 k-mesh, bands at 30 k-points): 20 to 22 s each on 16 vCPUs (AMD EPYC), summing to 62 s.", "Together these used 70 vCPU-minutes."]}}